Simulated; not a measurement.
{"formula": "Co8Pd", "space_group": "I4/mmm", "property": "Bader charges", "method": {"name": "r²SCAN, with Bader's analysis of the density", "program": "our DFT code", "known_error": "In our tests on over 100 crystals, our DFT code's and VASP's mean charges of an element differed by 0.01 e in the median, and by about 0.3 e at most, in perchlorates, where our DFT code's match a calculation with all the electrons."}, "notes": ["A Bader charge is not an oxidation state: in a salt it's usually smaller, and in an alloy it also counts how the atoms share the space.", "Our own script averages the atoms' charges, and gives any maximum of the density on a bond between two like atoms of a non-metal or metalloid to those atoms.", "Electrons between the atoms, as in an electride, count as an atom's unless the density has a maximum there.", "The remaining notes are on the crystal's structure and ground state.", "r²SCAN puts the magnetic metals Cr, Fe and Co too low in energy beside many of their compounds, so one that has been made can seem unstable, most of all where that element is among its competing phases.", "r²SCAN can give a metal moments that are too large, or that the real one lacks, and can choose the wrong order."], "values": {"mean_charges_e": {"Co": 0.07, "Pd": -0.58}, "mean_basin_volumes_Å3": {"Co": 10.9, "Pd": 15.0}}, "structure": {"cell": {"a": 7.598, "c": 3.545}, "sites": [["Co", "8h", 0.3275, 0.3275, 0], ["Co", "8i", 0.3382, 0, 0], ["Pd", "2a", 0, 0, 0]], "relaxed_in": "r²SCAN", "starting_structure": "a calculated one from the Alexandria database"}, "ground_state": {"method": "r²SCAN", "program": "our DFT code", "energy_above_hull_meV_per_atom": 42, "magnetic_order": "ferromagnetic"}, "run_times": {"this_property": ["Our DFT code, r²SCAN single point with Bader charges (9 atoms, 1,029 k-points, spin-polarised): 2.6 min on 4 vCPUs (AMD EPYC)."]}}